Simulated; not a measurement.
{"formula": "WMo2Al8", "space_group": "C2/m", "property": "orbital make-up of the electronic states", "method": {"name": "r²SCAN, with Löwdin's projections of the states", "program": "our DFT code", "known_error": "In our tests on 61 crystals, our DFT code and VASP agreed within 0.05 eV on a centre and 1 point on a share nine times in ten, but another choice of orbitals often changes a share by 10 to 60% of itself, and typically moves a centre by 0.1 eV, or by 0.3 for an early metal's d and 0.7 for a metal's p."}, "notes": ["Our DFT code projects the states on free atoms' orbitals, made orthogonal by Löwdin's method, and our own script averages over energy, so counts and shares are approximate.", "A shell's centre is the mean energy of the middle 80% of its filled states, over all its element's atoms, and its marks are the means around their 10% and 90% points. Its count includes its share of the bonds, so a formally empty shell has one too.", "Energies are from the Fermi level, and states are counted down to −17 eV. A shell may have gaps between its marks, so its centre is a mean and needn't be a level. Weight in a distant band can pull a mark far out, and the centre too.", "Densities of states are of both spins, and are converged to about 5%, except beside narrow peaks and in dips. Those at the Fermi level are averaged over about 0.1 eV, so beside a steep edge they take in its tail.", "The rest of the states lies in shells that aren't named, such as most elements' outer s, or in no orbital, as between the atoms. Most metals' empty p shells aren't projected on, so their neighbours' counts and shares take in part of that weight.", "These states are calculated without spin–orbit coupling, which would split W 5d."], "caution": "The crystal's structure or ground state is in some doubt; see the notes after the results.", "structure": {"cell": {"a": 9.154, "b": 3.639, "c": 10.026, "beta": 100.98}, "sites": [["W", "2a", 0, 0, 0], ["Mo", "4i", 0.0953, 0, 0.6592], ["Al", "4i", 0.1859, 0, 0.2768], ["Al", "4i", 0.2726, 0, 0.9103], ["Al", "4i", 0.3679, 0, 0.5419], ["Al", "4i", 0.4609, 0, 0.1807]], "relaxed_in": "r²SCAN", "starting_structure": "a calculated one from the Open Quantum Materials Database"}, "values": {"filled_shells": {"W 5d": {"electrons_per_atom": 5.5, "centre_eV": -2.6, "lower_mark_eV": -5.6, "upper_mark_eV": -0.8}, "Mo 4d": {"electrons_per_atom": 5.8, "centre_eV": -2.05, "lower_mark_eV": -5.0, "upper_mark_eV": -0.6}, "Al 3p": {"electrons_per_atom": 2.1, "centre_eV": -4.05, "lower_mark_eV": -8.2, "upper_mark_eV": -1.2}}, "states_at_the_fermi_level_per_eV_per_atom": 0.048, "mean_states_per_eV_per_atom_in_ranges_from_the_fermi_level": {"−1.5 to 0 eV": 0.56, "−0.3 to 0 eV": 0.24, "0 to 0.3 eV": 0.031, "0 to 1.5 eV": 0.31}, "shares_at_the_fermi_level_percent": {"Mo 4d": 42, "Al 3p": 33, "W 5d": 9, "the rest": 16}, "states_at_the_fermi_level_per_eV_per_atom_of_its_element": {"W 5d": 0.048, "Mo 4d": 0.11, "Al 3p": 0.022}}, "ground_state": {"method": "r²SCAN", "program": "our DFT code", "energy_above_hull_meV_per_atom": 1, "magnetic_order": "none"}, "notes_on_the_results": {"notes": ["Within 1.5 eV of the Fermi level the density of states, per eV and atom and averaged over about 0.1 eV, is highest (0.96) at −1.20 eV. Within 1.5 eV of the Fermi level it is lowest (0.029) at +0.10 eV.", "The remaining notes are on the crystal's structure and ground state.", "The ground state's bands, in r²SCAN, touch or overlap only slightly, and that functional can close a real gap."]}, "run_times": {"this_property": ["Our DFT code, r²SCAN single point with density of states (11 atoms, 484 k-points, 2,527-point k-mesh for the density of states): 37 s on 16 vCPUs (AMD EPYC)."]}}